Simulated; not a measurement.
{"material": "amorphous In₀.₈La₀.₂O₁.₅ on 4H-SiC", "family": "amorphous insulators on GaN and silicon carbide", "design": {"channel": "4H-SiC", "host": "In", "guest": "La", "share": 0.2, "nitrogen": 0}, "what": "band alignment of amorphous In₀.₈La₀.₂O₁.₅ on 4H-SiC(0001)", "method": "The line-up is the mean of 10 stacks in r²SCAN, and the insulator's edges are the median of 6 vibrating cells in dielectric-dependent PBE0. All were quenched with the learned potential PET-MAD. The channel's edges are HSE06's, with spin–orbit coupling. The code is our DFT code, but for the channel's lattice and spin–orbit shift and the permittivity, which are VASP's. The interfaces are abrupt, with no interlayer. A stack has a gap if r²SCAN gives it over 0.3 eV at its one k-point. The others are averaged in, and the barriers are unsound if they are the majority. The optical permittivity is from r²SCAN in VASP.", "check_against_measurements": {"summary": "Barriers for holes were compared with 18 photoemission values from three groups, mostly of simple oxides on GaN. A change of insulator within one group's values was 0.63 eV off, against 1.03 eV for predicting no change, but among the metal oxides alone it was hardly better than predicting no change. Barriers for electrons failed the same check (1.6 eV off, no better than no change), and oxynitrides, the interface's own dipole and the other properties are unchecked.", "properties": {"barrier for holes": {"bar": "missed, with an error in a change of 0.63 eV, where 0.5 was allowed and predicting no change gives 1.03", "least_change_taken_as_resolved": "0.65 eV"}}, "failed": {"barrier for electrons": "an error in a change of 1.63 eV, against a bar of 0.50 and 1.60 for predicting no change"}}, "known_limit": "Against 12 measured cases on GaN and SiC, ten of this method's conduction edges were within about 0.8 eV, as often high as low. MgO's was about 3 eV too low, and that of an oxide of Al and Ti 1.5 eV too high. So a change in the barrier for electrons between insulators was no better than predicting none.", "caveats": ["By our own rule, a cell is partly crystallised if its cations' strongest Bragg peak is over half a perfect crystal's. Glassy ones have 0.15 to 0.4 of it, and some lie between.", "The hybrid's gaps of these glasses can miss those of real films by about 2 eV either way. Silica's is 9.9 eV against a measured 8.9 (Afanas'ev and Stesmans, 2000), and MgO's barriers on GaN are 2.3 eV for holes and 0.1 for electrons, against a measured 1.2 and 2.8 (Supardan and colleagues, 2019)."], "percent_of_stacks_with_a_gap": 60.0, "channel_gap_ev": 3.137, "values": {"electron_barrier_ev": -2.093, "hole_barrier_ev": 2.135, "insulator_gap_ev": 3.179, "density_g_cm3": 6.433, "optical_permittivity": 4.25}, "standard_errors_of_sampling": {"electron_barrier_ev": 0.114, "hole_barrier_ev": 0.114, "insulator_gap_ev": 0.043, "density_g_cm3": 0.035, "optical_permittivity": 0.021}, "partly_crystallised_but_counted_with_the_rest": {"stacks": "0 of 10", "cells_of_the_glass": "0 of 6"}, "definitions": "The barrier for holes is the channel's valence edge less the insulator's, and that for electrons is the insulator's conduction edge less the channel's. By our own rule, the glass's valence edge passes over one filled level for every 20 anions, which in oxides usually puts it 0.2 to 0.7 eV under the highest, and with nitrogen can put it further. Its conduction edge passes over up to as many empty levels that are spread over fewer than ten atoms.", "run_times": ["r²SCAN and HSE06 on the channel's crystal in our DFT code (8 atoms): 8 s on 16 vCPUs (Intel Xeon).", "melt, quench and vibrations of the glass with PET-MAD, 6 runs (110 atoms): 834 to 1,153 s each on 4 vCPUs (Intel Xeon).", "r²SCAN relaxation of the glass in our DFT code, 6 runs (110 atoms): 163 to 472 s each on 16 vCPUs (AMD EPYC, Intel Xeon).", "levels of the glass in our DFT code, once with HSE06 and twice with dielectric-dependent PBE0, 6 runs (110 atoms): 335 to 518 s each on 16 vCPUs (AMD EPYC).", "melt and quench of the insulator on the channel with PET-MAD, 10 runs (280 atoms): 1,301 to 2,198 s each on 16 vCPUs (AMD EPYC).", "r²SCAN relaxation of the stack in our DFT code, 10 runs (376 atoms): 198 to 679 s each on 16 vCPUs (AMD EPYC, Intel Xeon)."]}